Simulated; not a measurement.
{"formula": "Zn3MoN4", "space_group": "Pmn2_1", "property": "Seebeck coefficient against doping and temperature", "of": {"carriers": "electrons"}, "method": {"name": "Boltzmann equation at a constant relaxation time, on r²SCAN's bands with spin–orbit coupling", "program": "The DFT code and BoltzTraP2 26.3.1"}, "notes": ["BoltzTraP2 interpolated the bands from 189 k-points that symmetry leaves distinct, and misses further points near the edges by about 1 meV.", "Each mass is that of one parabolic band with as many electrons and the same conductivity or Seebeck coefficient.", "The values without an axis are for grains of all orientations side by side.", "While one sign of carrier conducts, the coefficient depends on how the relaxation time changes with energy, and not on its length. The second set of values has scattering in proportion to the density of states, which in doped crystals missed measurements by more, nearly always falling short, and sometimes had the wrong sign.", "Doping only moves the Fermi level in the static crystal's bands, which is crude at 10²¹ per cm³. Phonon drag and polarons are left out, and whether the crystal can be so doped or so heated isn't calculated.", "The remaining notes are on the crystal's structure and ground state.", "The gap in r²SCAN is typically 20 to 30% too narrow, by our tests."], "caution": "Some of these results are doubtful; see the notes after them.", "structure": {"cell": {"a": 6.499, "b": 5.622, "c": 5.297}, "sites": [["Zn", "2a", 0, 0.1669, 0], ["Zn", "4b", 0.2486, 0.3323, 0.4989], ["Mo", "2a", 0, 0.8299, 0.5001], ["N", "2a", 0, 0.1429, 0.6163], ["N", "2a", 0, 0.8289, 0.1505], ["N", "4b", 0.2368, 0.6735, 0.6158]], "relaxed_in": "r²SCAN", "starting_structure": "a calculated one from the Materials Project"}, "values": {"net_doping_per_cm3": [1e+18, 1e+19, 1e+20, 1e+21], "seebeck_coefficient_microvolt_per_K": {"300 K": [-694, -496, -302, -128], "600 K": [-775, -577, -379, -186], "900 K": [-812, -613, -415, -218]}, "seebeck_coefficient_with_scattering_by_density_of_states_microvolt_per_K": {"300 K": [-599, -402, -218, -84], "600 K": [-717, -519, -323, -143], "900 K": [-771, -573, -375, -184]}, "seebeck_coefficient_by_axis_microvolt_per_K": {"a": {"300 K": [-687, -489, -296, -120], "600 K": [-757, -559, -361, -164], "900 K": [-789, -591, -392, -194]}, "b": {"300 K": [-668, -470, -275, -97], "600 K": [-746, -548, -350, -159], "900 K": [-790, -592, -394, -199]}, "c": {"300 K": [-712, -514, -320, -145], "600 K": [-795, -597, -399, -204], "900 K": [-827, -629, -430, -232]}}, "conductivity_over_relaxation_time_1e18_per_ohm_m_s": {"300 K": [0.013, 0.13, 1.3, 12], "600 K": [0.011, 0.11, 1.0, 9.7], "900 K": [0.0086, 0.086, 0.85, 8.0]}, "conductivity_over_relaxation_time_by_axis_1e18_per_ohm_m_s": {"a": {"300 K": [0.011, 0.11, 1.1, 9.9], "600 K": [0.0083, 0.083, 0.82, 7.3], "900 K": [0.0061, 0.061, 0.6, 5.5]}, "b": {"300 K": [0.01, 0.1, 0.98, 7.3], "600 K": [0.0064, 0.064, 0.63, 5.3], "900 K": [0.0046, 0.046, 0.45, 4.0]}, "c": {"300 K": [0.018, 0.18, 1.8, 18], "600 K": [0.017, 0.17, 1.7, 17], "900 K": [0.015, 0.15, 1.5, 14]}}, "fermi_level_above_the_conduction_band_bottom_eV": {"300 K": [-0.14, -0.08, -0.01, 0.07], "600 K": [-0.34, -0.22, -0.1, 0.04], "900 K": [-0.57, -0.39, -0.21, -0.02]}, "conductivity_mass_in_electron_masses": {"300 K": [2.1, 2.1, 2.2, 2.4], "600 K": [2.7, 2.7, 2.7, 2.9], "900 K": [3.3, 3.3, 3.3, 3.5]}, "seebeck_mass_in_electron_masses": {"300 K": [4.7, 4.7, 4.8, 4.9], "600 K": [4.4, 4.4, 4.4, 4.2], "900 K": [3.9, 3.9, 3.9, 3.7]}, "highest_power_factor_over_relaxation_time_1e10_W_per_m_K2_s": {"300 K": 20, "600 K": 34, "900 K": 38}, "doping_at_that_power_factor_per_cm3": {"300 K": 7e+20, "600 K": 1e+21, "900 K": 1e+21}, "seebeck_coefficient_at_that_power_factor_microvolt_per_K": {"300 K": -152, "600 K": -186, "900 K": -218}, "gap_of_these_bands_eV": 2.45}, "ground_state": {"method": "r²SCAN", "program": "dft", "energy_above_hull_meV_per_atom": 0, "magnetic_order": "none"}, "notes_on_the_results": {"notes": ["The bands have a gap of 2.45 eV, against a gap of 2.46 eV without spin–orbit coupling.", "Within 0.3 eV of their bottom, the conduction bands have minima at the zone-boundary point k = (0.5, 0.5, 0.5) (one valley, shared by 2 bands), at the zone-boundary point k = (0.5, 0, 0.5) (one valley, 0.02 eV higher) and at the zone-boundary point k = (0.5, 0, 0.5) (one valley, 0.04 eV higher). Here k is in the reciprocal axes of the conventional cell. Valleys with a barrier of under 15 meV between them count as one.", "The highest power factor is sought among the dopings of 10¹⁷ to 10²¹ per cm³ that give the coefficient the carriers' own sign, and leave the Fermi level within 0.5 eV of the gap. At 600 and 900 K it is still rising at one of those limits."], "on_the_method": {"known_error": "In our only tests with gaps over 1 eV in r²SCAN, on three oxides and TiCoSb, whose gaps reach 2.2 eV, it fell short of all 14 measured coefficients, typically by a third."}}, "run_times": {"this_property": ["r²SCAN+SOC single point with band energies, 2 runs (16 atoms, 48 k-points): 61 s (bands at 45 k-points) and 65 s (bands at 6 k-points) on 4 vCPUs.", "r²SCAN+SOC single point with band energies (16 atoms, 48 k-points, bands at 178 k-points): 5 s on one H100 GPU.", "BoltzTraP2, band interpolation and Boltzmann transport (16 atoms, 26 bands, 189 irreducible k-points): 8 s on 4 vCPUs (AMD EPYC).", "BoltzTraP2, band interpolation and search for valleys (16 atoms, 26 bands, 189 irreducible k-points): 3 s on 4 vCPUs (AMD EPYC).", "Together these used 9.1 vCPU-minutes and 5 s of an H100."]}}